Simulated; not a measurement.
{"formula": "Ti6Mn5Ir", "space_group": "Immm", "property": "electric field gradients and quadrupole couplings", "method": {"name": "r²SCAN", "program": "dft", "known_error": "In our tests on 74 crystals, none a known magnet or with a U, 83 quadrupole couplings lay typically 10% from the measured ones, but small ones can be far off, and in four salts with nearly degenerate d orbitals Fe's Mössbauer splittings were mostly 1.6 to 3 times too large."}, "notes": ["Spin–orbit coupling is left out, which can move the gradients at and beside Ir. In our tests it moved some heavy elements' by next to nothing, and Bi's in Bi₂Se₃ by over half.", "The gradients are those of the magnetic state, whose order, uneven filling of the orbitals or slight distortion can give a site a gradient or an asymmetry that the structure's symmetry forbids.", "The remaining notes are on the crystal's structure and ground state.", "r²SCAN can give a metal moments that are too large, or that the real one lacks, and can choose the wrong order."], "caution": "Some of these results are doubtful; see the notes after them.", "values": {"sites": null}, "structure": {"cell": {"a": 4.27, "b": 6.042, "c": 12.769}, "sites": [["Ti", "4g", 0, 0.2438, 0], ["Ti", "8l", 0, 0.2531, 0.3312], ["Mn", "2b", 0, 0.5, 0.5], ["Mn", "4i", 0, 0, 0.1665], ["Mn", "4j", 0.5, 0, 0.3316], ["Ir", "2c", 0.5, 0.5, 0]], "relaxed_in": "r²SCAN", "starting_structure": "a calculated one from the Alexandria database"}, "ground_state": {"method": "r²SCAN", "program": "dft", "energy_above_hull_meV_per_atom": 0, "magnetic_order": "ferrimagnetic"}, "notes_on_the_results": {"notes": ["The gradients are for atoms at rest. Vzz is the tensor's principal value of largest size, in 10²¹ V/m², and η its asymmetry. C_Q is the size of eQVzz/h, for ¹⁹¹Ir, which has spin 3/2 and Q = +816 mb (Stone, IAEA, INDC(NDS)-0833, 2021). A site's number counts its element's sites in the structure's order. None is given as a value, since a gradient at Ir didn't settle.", "The gradient at Ir didn't settle, since its Vzz of about −0.48 changes by 0.28 on a coarser mesh of k-points.", "Vzz at other sites: Ti1 +0.67 (with η = 0.98, so of unsure sign), Ti2 −0.74, Mn1 +1.55, Mn2 +0.09, Mn3 −0.87. Vzz at Mn2 is unsure, since it changes much with the k-points.", "At another element's site that isn't called unsure, a coarser mesh of k-points may change the gradient by up to a quarter, or by 0.04 × 10²¹ V/m² where it is small."]}, "run_times": {"this_property": ["r²SCAN single point with electric field gradients, 2 runs (12 atoms, spin-polarised, 800 eV cutoff): 82 s (540 k-points) and 2.6 min (1,125 k-points) on 16 vCPUs (AMD EPYC)."]}}